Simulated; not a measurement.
{"formula": "CrB2O4", "space_group": "C2/c", "property": "effective masses", "method": {"name": "r²SCAN+U without spin–orbit coupling or phonons, as the bare bands' conductivity masses, averaged over each edge's carriers at 300 K", "program": "The DFT code and BoltzTraP2 26.3.1"}, "notes": ["A carrier's mass is the harmonic mean over directions.", "The distance to the next band is the least at one k-point, among the states within 0.1 eV of the edge.", "The moments are held in their order, which a real crystal may have lost at 300 K. Another order, even of nearly the same energy, can halve or double a heavy mass.", "Values are capped at 50 mₑ. A heavier mass is only rough, and the interpolation's noise can make it far too light.", "These masses can depend strongly on the U, and with the same U two codes differed by a quarter in one of our tests. Real carriers in such a crystal may hop as small polarons, which are left out.", "Coordinates of k are in the reciprocal axes of the conventional cell.", "The remaining notes are on the crystal's structure and ground state.", "In our tests on oxides, the gap in r²SCAN with a U missed measured ones by 0.5 eV on average, and was about as often too wide as too narrow.", "r²SCAN+U can choose the wrong magnetic order, or give one to a crystal that really has none."], "caution": "Some of these results are doubtful; see the notes after them.", "structure": {"cell": {"a": 9.402, "b": 5.83, "c": 4.415, "beta": 105.65}, "sites": [["Cr", "4e", 0, 0.1679, 0.25], ["B", "8f", 0.1914, 0.3931, 0.8858], ["O", "8f", 0.1447, 0.1614, 0.9822], ["O", "8f", 0.1461, 0.4194, 0.5503]], "relaxed_in": "r²SCAN+U (U = 1 eV on Cr)", "starting_structure": "a calculated one from the Open Quantum Materials Database"}, "values": {"electron_mass_mₑ": 1.8, "electron_masses_by_direction_mₑ": {"at 2° from a": 1.3, "along b": 1.4, "at 2° from the normal to the ab plane": 7.3}, "electron_density_of_states_mass_mₑ": 2.3, "effective_density_of_conduction_states_at_300_K_per_cm3": 8.6e+19, "conduction_bottom_at": "zone-boundary point k = (1, 0, −0.5)", "distance_to_the_next_conduction_band_of_its_spin_eV": 2.15, "hole_mass_mₑ": 6.8, "hole_masses_by_direction_mₑ": {"along b": 2.5, "at 7° from the normal to the bc plane": 43, "at 7° from c": "over 50"}, "hole_density_of_states_mass_mₑ": 11, "effective_density_of_valence_states_at_300_K_per_cm3": 9.1e+20, "valence_top_at": "zone-boundary point k = (1, 0, 0)", "distance_to_the_next_valence_band_of_its_spin_eV": 0.96}, "ground_state": {"method": "r²SCAN+U", "program": "dft", "energy_above_hull_meV_per_atom": 70, "magnetic_order": "antiferromagnetic"}, "notes_on_the_results": {"notes": ["Holes, whose edge lies at the zone-boundary point k = (1, 0, 0): 2.45 mₑ along b, 43.1 at 7° from the normal to the bc plane and 78 at 7° from c, with a harmonic mean of 6.76. Their density-of-states mass, with all bands and valleys, is 11.0 mₑ. At the edge's own wavevector, the next band of its spin lies 1.10 eV lower. Among the states within 0.1 eV of the edge, that vertical distance falls to about 0.96 eV.", "The gap of these bands, 1.53 eV, is well under HSE06's, 3.29, but HSE06 can overstate the gaps of such compounds, so either may be the nearer.", "The remaining notes are on the crystal's structure and ground state.", "The lowest calculated mixture of competing phases rests on the fitted energy of Cr, with which that metal's compounds are usually off by 0.1 eV for each of its atoms, and seldom by over 0.3. Alloys and other metal-rich compounds of Cr are left out in r²SCAN+U, and one of them might lower the mixture."], "on_the_method": {"known_error": "We have no test on magnets or on bands as narrow as its holes', whose masses depend strongly on the functional and the U, and whose real carriers often hop as small polarons."}}, "run_times": {"this_property": ["r²SCAN+U single point with band energies, 5 runs (14 atoms, 324 k-points, spin-polarised): from 22 s (bands at 138 k-points) to 38 s (bands at 320 k-points) on 16 vCPUs (AMD EPYC), summing to 2.5 min.", "BoltzTraP2, band interpolation and Boltzmann transport (14 atoms, 4 bands, 524 irreducible k-points): 10 s on 4 vCPUs (Intel Xeon).", "Together these used 40 vCPU-minutes."]}}